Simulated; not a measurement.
{"formula": "CsRbTl2Br8", "space_group": "I-4", "property": "orbital make-up of the electronic states", "method": {"name": "r²SCAN+rVV10, with Löwdin's projections of the states", "program": "our DFT code", "known_error": "In our tests on 61 crystals, our DFT code and VASP agreed within 0.05 eV on a centre and 1 point on a share nine times in ten, but another choice of orbitals often changes a share by 10 to 60% of itself, and typically moves a centre by 0.1 eV, or by 0.3 for an early metal's d and 0.7 for a metal's p."}, "notes": ["Our DFT code projects the states on free atoms' orbitals, made orthogonal by Löwdin's method, and our own script averages over energy, so counts and shares are approximate.", "A shell's centre is the mean energy of the middle 80% of its filled states, over all its element's atoms, and its marks are the means around their 10% and 90% points. Its count includes its share of the bonds, so a formally empty shell has one too.", "Energies are from the valence-band top, and states are counted down to −17 eV. A shell may have gaps between its marks, so its centre is a mean and needn't be a level. Weight in a distant band can pull a mark far out, and the centre too.", "The shares of the highest filled and the lowest empty state are means over any states that are degenerate with them. Those within 0.3 eV can differ, since a flatter band nearby can outweigh that state.", "The rest of the states lies in shells that aren't named, such as most elements' outer s, or in no orbital, as between the atoms. Most metals' empty p shells aren't projected on, so their neighbours' counts and shares take in part of that weight.", "The empty d shell of Cs isn't projected on, so the other atoms' shares take in part of that weight.", "These states are calculated without spin–orbit coupling, which would split Br 4p, Cs 5p, Rb 4p and Tl 6p.", "The remaining notes are on the crystal's structure and ground state.", "The gap of a halide in r²SCAN+rVV10 is typically 25 to 35% too narrow, by our tests."], "values": {"filled_shells": {"Cs 5p": {"electrons_per_atom": 6.0, "centre_eV": -6.2, "lower_mark_eV": -6.2, "upper_mark_eV": -5.9}, "Rb 4p": {"electrons_per_atom": 6.0, "centre_eV": -8.94, "lower_mark_eV": -9.0, "upper_mark_eV": -8.9}, "Tl 6s": {"electrons_per_atom": 1.1, "centre_eV": -5.59, "lower_mark_eV": -11.8, "upper_mark_eV": -5.0}, "Tl 6p": {"electrons_per_atom": 1.4, "centre_eV": null, "lower_mark_eV": null, "upper_mark_eV": -1.7}, "Br 4p": {"electrons_per_atom": 5.4, "centre_eV": -0.94, "lower_mark_eV": -2.7, "upper_mark_eV": -0.2}}, "shares_within_0.3_eV_of_the_valence_band_top_percent": {"Br 4p": 98, "the rest": 1}, "shares_within_0.3_eV_of_the_conduction_band_bottom_percent": {"Br 4p": 51, "Tl 6s": 39, "the rest": 9}, "shares_of_the_highest_filled_state_percent": {"Br 4p": 99, "the rest": 1}, "shares_of_the_lowest_empty_state_percent": {"Br 4p": 46, "Tl 6s": 34, "the rest": 20}}, "structure": {"cell": {"a": 7.505, "c": 16.56}, "sites": [["Cs", "2a", 0, 0, 0], ["Rb", "2c", 0, 0.5, 0.25], ["Tl", "2b", 0, 0, 0.5], ["Tl", "2d", 0, 0.5, 0.75], ["Br", "8g", 0.1566, 0.238, 0.4107], ["Br", "8g", 0.1687, 0.7368, 0.8352]], "relaxed_in": "r²SCAN+rVV10", "starting_structure": "a calculated one from the Alexandria database"}, "ground_state": {"method": "r²SCAN+rVV10", "program": "our DFT code", "energy_above_hull_meV_per_atom": 23, "magnetic_order": "none"}, "notes_on_the_results": {"notes": ["Part of Tl 6p lies far down, among the s bands, which pull its lower mark down to −13.6 eV, and can pull its centre too, which comes out at −5.14 eV, so neither is given as a value.", "The highest energy at which Cs 5p holds most of the states is −6.12 eV, and the next band begins 0.85 eV above that. The highest energy at which Rb 4p holds most of the states is −8.92 eV, and the next band begins 2.65 eV above that."]}, "run_times": {"this_property": ["Our DFT code, r²SCAN+rVV10 single point with density of states (12 atoms, 4×4×4 k-mesh, 8×8×8 k-mesh for the density of states): 60 s on 16 vCPUs (Intel Xeon)."]}}